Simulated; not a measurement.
{"formula": "Sb2S3", "space_group": "Pnma", "property": "relaxed structure and ground state", "method": {"name": "optB86b-vdW", "program": "VASP 6.6.1", "in_general": "The crystal is relaxed with density functional theory in VASP, a plane-wave PAW code, using optB86b-vdW, a nonlocal van der Waals functional, with spin. DFT starts from a learned potential's guess (PET-MAD or PET-OMat) where that lies near the starting structure, and from the starting structure too where the guess goes far. A few collinear magnetic orders are tried wherever a moment survives, and the relaxation keeps the starting symmetry unless such an order lowers it. All this is at 0 K, for perfectly ordered crystals, without zero-point energy, spin–orbit coupling or a Hubbard U. VASP gives the energies, forces and stresses, and our own optimiser moves the atoms and the cell, with the stress corrected for the finite cutoff."}, "structure": {"cell": {"a": 11.365, "b": 3.865, "c": 11.081}, "sites": [["Sb", "4c", 0.0241, 0.25, 0.1731], ["Sb", "4c", 0.3486, 0.25, 0.9648], ["S", "4c", 0.05, 0.25, 0.6259], ["S", "4c", 0.209, 0.25, 0.307], ["S", "4c", 0.3753, 0.25, 0.5588]], "relaxed_in": "optB86b-vdW", "starting_structure": "a measured one from the Crystallography Open Database", "before_relaxation": {"space_group": "Pnma", "cell": {"a": 11.314, "b": 3.837, "c": 11.234}, "sites": [["Sb", "4c", 0.0294, 0.25, 0.174], ["Sb", "4c", 0.3506, 0.25, 0.964], ["S", "4c", 0.0498, 0.25, 0.623], ["S", "4c", 0.2078, 0.25, 0.3081], ["S", "4c", 0.3751, 0.25, 0.5612]]}}, "values": {"volume_Å3_per_atom": 24.34, "density_g_per_cm3": 4.64, "formation_energy_eV_per_atom": -0.317, "band_gap_eV": 1.25, "least_direct_gap_eV": 1.28, "magnetic_order": "none"}, "measured": ["Measured at 293 K: a = 11.314 Å, b = 3.837 Å and c = 11.234 Å (Kyono et al., Physics and Chemistry of Minerals, 2002; COD 9007051). The relaxed volume is 0.2% smaller. In the measured cell, the relaxed fractional coordinates put every atom within 0.07 Å of its measured place."], "notes_on_the_results": {"notes": ["Relaxed Sb₂S₃: space group Pnma, 20 atoms in the primitive cell, 24.34 Å³ per atom, 4.64 g/cm³", "Neighbours: Sb1 has 6 S (3 at 2.57 to 2.58 and 3 at 3.07 to 3.08 Å) [1 more S at 3.59 Å]. Sb2 has 5 S (1 at 2.50, 2 at 2.69 and 2 at 2.87 Å) [2 more S at 3.36 Å]. S1 has 5 Sb (1 at 2.50, 2 at 2.87 and 2 at 3.07 Å). S2 has 3 Sb (1 at 2.57 and 2 at 2.69 Å). S3 has 3 Sb (2 at 2.58 and 1 at 3.08 Å, the nearest two 97° apart). The shortest Sb–Sb distance is 3.87 Å.", "The strongest bonds, judged by their lengths, form chains, and the shortest contact between those is Sb–S at 3.08 Å.", "Formation energy: −0.317 eV per atom, from rhombohedral Sb (space group R-3m) and orthorhombic S₈ (space group Fddd).", "Magnetism: no moments survive from a start with parallel spins.", "Band gap (optB86b-vdW): 1.25 eV, indirect, from a point near k = (0.39, 0, 0.16) to a point near k = (0, 0, 0.33). At their nearest, the two edges' k-points lie 0.24 Å⁻¹ apart. The least direct gap is 1.28 eV, at a point near k = (0, 0, 0.17). Here k is in the reciprocal axes of the conventional cell."]}, "run_times": {"this_calculation": ["VASP, optB86b-vdW single point (20 atoms, 12 k-points, spin-polarised, light settings): 2.4 min on 32 vCPUs (AMD EPYC).", "The learned potential PET-OMat, finite-difference Hessian to precondition DFT's relaxation, 2 runs (20 atoms): 9 to 11 s each on 4 vCPUs (AMD EPYC).", "VASP, optB86b-vdW relaxation, 2 runs (20 atoms): 6.7 min (40 k-points, 3 steps) and 11 min (12 k-points, 8 steps) on 32 vCPUs (AMD EPYC).", "VASP, optB86b-vdW single point with band energies (20 atoms, 20 k-points, bands at 130 k-points): 11 min on 32 vCPUs (AMD EPYC).", "Together these used 16 vCPU-hours."]}}